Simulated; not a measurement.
{"formula": "ZrTeSe4", "space_group": "P2/m", "property": "band gap under pressure", "method": {"name": "r²SCAN+rVV10, from cells of slightly less and more volume with the shape and atoms relaxed, at 0 K", "program": "dft", "known_error": "In our tests of r²SCAN on nine mostly stiff crystals without moments, the gap's dE/d ln V was on average 1.0 eV from the measured one and its dE/dP 7 meV per GPa, though a soft crystal's error per GPa can be many times that."}, "notes": ["Its molecules, chains or layers are only weakly bound to one another, so the modulus, and any slope per GPa, is rough.", "The slopes leave out spin–orbit coupling, which can change them.", "The remaining notes are on the crystal's structure and ground state.", "Without spin–orbit coupling, a narrow gap in r²SCAN+rVV10 of a compound of Sb, Te, Hg or Tl can be too wide as well as too narrow.", "With spin–orbit coupling a gap in r²SCAN+rVV10 is usually too narrow, so it needn't be nearer the real one than the gap without."], "caution": "Some of these results are doubtful; see the notes after them.", "values": {"gap_slope_with_pressure_meV_per_GPa": null, "gap_slope_with_log_volume_eV": null, "least_direct_gap_slope_with_log_volume_eV": null, "hydrostatic_bulk_modulus_GPa": 26.2}, "structure": {"cell": {"a": 6.147, "b": 3.86, "c": 6.817, "beta": 90.52}, "sites": [["Zr", "1a", 0, 0, 0], ["Te", "1f", 0, 0.5, 0.5], ["Se", "2m", 0.259, 0, 0.3225], ["Se", "2n", 0.253, 0.5, 0.8403]], "relaxed_in": "r²SCAN+rVV10", "starting_structure": "a calculated one from the Alexandria database"}, "ground_state": {"method": "r²SCAN+rVV10", "program": "dft", "energy_above_hull_meV_per_atom": 65, "band_gap_eV": 0.93, "band_gap_with_spin_orbit_eV": 0.83, "magnetic_order": "none"}, "notes_on_the_results": {"notes": ["With 2% less and more volume (steps of 0.02 in ln V), and the shape and atoms relaxed, the pressure changes by +0.58 and −0.47 GPa, which is a bulk modulus of 26.2 GPa. Each 1% of volume changes a by 0.74%, b by 0.14% and c by 0.12%, and the angles too.", "The r²SCAN+rVV10 gap changes by −43 meV when squeezed and by +30 meV when stretched. Those make no single slope. The squeezed side alone gives a dE/d ln V of 2.13 eV and the stretched side 1.52, and neither counts as a result.", "The least direct gap changes by −51 meV when squeezed and by +42 meV when stretched. Those make no single slope. The squeezed side alone gives a dE/d ln V of 2.54 eV and the stretched side 2.08, and neither counts as a result."]}, "run_times": {"this_property": ["r²SCAN+rVV10 relaxation in a fixed cell, 7 runs (6 atoms, 224 k-points): from 8 s (1 step) to 14 s (4 steps) on 16 vCPUs (AMD EPYC), summing to 74 s.", "r²SCAN+rVV10 single point with band energies, 3 runs (6 atoms, 144 k-points, bands at 72 k-points): 14 to 16 s each on 4 vCPUs (AMD EPYC), summing to 45 s.", "Together these used 23 vCPU-minutes."]}}